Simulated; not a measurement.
{"formula": "TaNb2Sn", "space_group": "Ama2", "property": "electric field gradients and quadrupole couplings", "method": {"name": "r²SCAN", "program": "dft", "known_error": "In our tests on 74 crystals, 83 quadrupole couplings of various elements lay typically 10% from the measured ones, and within 25% four times in five, though small ones can be far off."}, "notes": ["The gradients are for atoms at rest. Vzz is the tensor's principal value of largest size. A coupling is the size of eQVzz/h, for the isotope's tabulated quadrupole moment Q (Stone, IAEA, INDC(NDS)-0833, 2021). A site's number counts its element's sites in the structure's order.", "Spin–orbit coupling is left out, which can move the gradients at and beside Ta and Sn. In our tests it moved some heavy elements' by next to nothing, and Bi's in Bi₂Se₃ by over half."], "caution": "Some of these results are doubtful; see the notes after them.", "values": {"sites": {"Ta": {"Vzz_1e21_V_per_m2": -3.79, "asymmetry": 0.83, "isotope": "181Ta", "quadrupole_coupling_size_MHz": 291, "highest_NQR_line_MHz": 57.7}, "Nb1": {"Vzz_1e21_V_per_m2": 7.92, "asymmetry": 0.05, "Vzz_axis": "along a (towards a neighbouring Nb)", "isotope": "93Nb", "quadrupole_coupling_size_MHz": 61.3, "highest_NQR_line_MHz": 10.2}, "Nb2": {"Vzz_1e21_V_per_m2": -2.48, "asymmetry": 0.77, "Vzz_axis": "along a", "isotope": "93Nb", "quadrupole_coupling_size_MHz": 19.2, "highest_NQR_line_MHz": 3.04}, "Sn": {"Vzz_1e21_V_per_m2": -1.5, "asymmetry": 0.2}}}, "structure": {"cell": {"a": 5.242, "b": 7.543, "c": 7.533}, "sites": [["Ta", "4b", 0.25, 0.1212, 0], ["Nb", "4a", 0, 0, 0.3752], ["Nb", "4b", 0.25, 0.3768, 0.2542], ["Sn", "4b", 0.25, 0.2486, 0.6266]], "relaxed_in": "r²SCAN", "starting_structure": "a calculated one from the Open Quantum Materials Database"}, "ground_state": {"method": "r²SCAN", "program": "dft", "energy_above_hull_meV_per_atom": 2, "magnetic_order": "none"}, "notes_on_the_results": {"notes": ["By Löwdin's projections, Nb1's d orbitals hold 4.40 electrons, and dxy + dx²−y² − (dxz + dyz)/2 − dz² is −0.07, with z along the axis of Vzz; Nb2's d orbitals hold 4.42 electrons, and dxy + dx²−y² − (dxz + dyz)/2 − dz² is +0.02, with z along the axis of Vzz. These counts move charge from anions to cations, so they compare only between sites with like neighbours, and to about 0.03 electron. A positive imbalance makes Vzz more positive, but uneven p orbitals, which aren't counted, often outweigh it.", "At Ta and Sn, a coarser mesh of k-points may change the gradient by up to a quarter, or by 0.04 × 10²¹ V/m² where it is small.", "Where the asymmetry is near 1, Vzz's sign and axis say little."]}, "run_times": {"this_property": ["r²SCAN single point with electric field gradients, 2 runs (8 atoms): 13 s (1,296 k-points) and 21 s (2,662 k-points) on 16 vCPUs (AMD EPYC).", "r²SCAN single point (8 atoms, 600 k-points): 61 s on 4 vCPUs (Intel Xeon).", "Together these used 13 vCPU-minutes."]}}